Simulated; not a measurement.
{"material": "Ti₃Sb on diamond(111)", "family": "contacts to diamond", "design": {"semiconductor": "diamond", "face": "(111)", "contact": "Ti3Sb", "termination": null}, "name": "Ti₃Sb on diamond(111)", "semiconductor": "diamond", "semiconductor_face": "(111)", "contact": "Ti3Sb", "contact_structure": "relaxed from COD 1531827", "contact_space_group": "Pm-3n", "spin": "none, so any magnetic order is left out", "terminating_element": null, "segregated_element": null, "method": "Periodic cells of alternating semiconductor and contact, each with two interfaces and its own orientation of the contact, which takes the strain. The learned potential PET-MAD chose each cell's endings and arrangement. Our DFT code then relaxed all but the semiconductor's middle in r²SCAN (PAW, 480 eV). A barrier joins r²SCAN's Fermi level to the bulk's HSE06 band edges through the electrostatic potential in that middle, with spin–orbit coupling in the valence edge. It and the interface energy are means of the cell's two interfaces. The interface energy is against the bulk semiconductor and the strained contact, whose strain energy is the learned potential's, at the chemical potentials given, which are in the middle of any range that is left free, and against the pure element for any added atoms. That with no reservoir has each cell at the potentials that favour it least, of those that the two crystals allow. A relaxation has settled once its forces are under 0.12 eV/Å and the next step promises under 0.03 eV, or once they are under 0.35 eV/Å and two steps have gained under 0.03 eV.", "check_against_measurements": {"summary": "This method failed its comparison with measurements on such contacts. Against published hole barriers of 38 contacts on bare or terminated diamond, it was 0.62 eV off (root mean square), and 0.31 eV too high on average. The difference between two contacts or terminations was 0.66 eV off, which ties with the 0.67 eV of predicting none. Compounds and interface energies are unchecked. That comparison came before terminated faces were made to keep their order, and a rerun of most of those cases was no better. The calculated gap is 5.30 eV, against a measured 5.47 (as quoted by Baumann and Nemanich, Journal of Applied Physics 83, 2072, 1998). So these values are this method's, and aren't known to be a real contact's.", "properties": {}}, "notes": ["every interface is clean and at 0 K; the search lets the outer 3 to 4 Å of each crystal mix, which for a reactive metal can take up most or all of the contact, as that may be only 11 Å thick", "the search is short and can miss the lowest arrangement, and the barriers have no image lowering or band bending", "the k-mesh is shifted to leave out the zone's centre, so states at a band's very edge aren't sampled; a negative barrier means that the Fermi level lies in the band, and its size is rough", "VASP supplied the band edges' small steps from the k-mesh to the true extrema, and the spin–orbit shift"], "electron_barrier_eV": 3.86, "hole_barrier_eV": 1.44, "hse06_band_gap_eV": 5.3, "interface_energy_J_per_m2": 2.61, "interface_energy_with_no_reservoir_J_per_m2": 2.75, "values_are": "means over the cells", "cells_without_a_result": 0, "barrier_standard_error_eV": 0.1, "barrier_standard_error_is": "from the 0.14 eV by which such a contact's cells usually scatter", "chemical_potentials_against_the_elements_eV": {"C": 0.0, "Ti": -0.29, "Sb": -0.87}, "cells": [{"contact_face": "(111)", "contact_strains_percent": [2.7, 2.7], "area_angstrom2": 49.4, "formula": "C181Sb9Ti30", "electron_barrier_eV": 3.83, "hole_barrier_eV": 1.47, "interface_energy_J_per_m2": 2.61, "k_mesh": [4, 4, 1], "largest_force_eV_per_angstrom": 0.172, "relaxation_settled": true, "thickest_mixed_layer_angstrom": 0.0, "contact_atoms": 39, "contact_atoms_over_3.6_angstrom_from_the_semiconductors": 25, "structure_from_the_learned_potential": {"lattice_angstrom": [[7.553, 0.0, 0.0], [-3.777, 6.541, 0.0], [-0.241, -2.558, 35.213]], "species": ["Ti", "Ti", "Ti", "Sb", "Ti", "Sb", "Ti", "Ti", "Ti", "Ti", "Ti", "C", "C", "C", "C", "C", "C", "C", "C", "C", "C", "C", "C", "C", "C", "C", "C", "C", "C", "C", "C", "C", "C", "C", "C", "C", "C", "C", "C", "C", "C", "C", "C", "C", "C", "C", "C", "C", "C", "C", "C", "C", "C", "C", "C", "C", "C", "C", "C", "C", "C", "C", "C", "C", "C", "C", "C", "C", "C", "C", "C", "C", "C", "C", "C", "C", "C", "C", "C", "C", "C", "C", "C", "C", "C", "C", "C", "C", "C", "C", "C", "C", "C", "C", "C", "C", "C", "C", "C", "C", "C", "C", "C", "C", "C", "C", "C", "C", "C", "C", "C", "C", "C", "C", "C", "C", "C", "C", "C", "C", "C", "C", "C", "C", "C", "C", "C", "C", "C", "C", "C", "C", "C", "C", "C", "C", "C", "C", "C", "C", "C", "C", "C", "C", "C", "C", "C", "C", "C", "C", "C", "C", "C", "C", "C", "C", "C", "C", "C", "C", "C", "C", "C", "C", "C", "C", "C", "C", "C", "C", "C", "C", "C", "C", "C", "C", "C", "C", "C", "C", "C", "C", "C", "C", "C", "C", "C", "C", "C", "C", "C", "C", "Ti", "Ti", "Ti", "Ti", "Ti", "Sb", "Ti", "Sb", "Ti", "Ti", "Ti", "Sb", "Ti", "Ti", "Ti", "Sb", "Ti", "Ti", "Ti", "Sb", "Ti", "Ti", "Ti", "Sb", "Ti", "Ti", "Ti", "Sb"], "cartesian_positions_angstrom": [[-2.356, 6.101, -15.264], [0.734, 4.093, -15.049], [4.144, 1.314, -15.099], [-0.574, 1.518, -14.42], [5.314, 3.863, -13.849], [-0.239, 5.893, -13.294], [2.532, 5.652, -12.438], [2.8, 3.034, -12.302], [1.282, 0.52, -12.273], [-0.079, 3.208, -12.206], [5.086, 1.603, -12.196], [4.883, 4.166, -12.009], [1.258, 2.189, -10.558], [5.067, 0.0, -10.56], [5.008, 4.33, -10.538], [3.762, 6.524, -10.529], [2.516, 4.367, -10.528], [-1.278, 6.535, -10.519], [3.776, 2.172, -10.5], [-1.25, 2.193, -10.491], [-0.007, 4.366, -10.489], [1.255, 5.094, -10.05], [3.773, 0.712, -10.073], [2.521, 2.906, -10.048], [1.256, 0.72, -10.044], [-1.271, 5.087, -10.047], [6.303, 0.726, -10.016], [-0.004, 2.909, -10.004], [3.77, 5.079, -10.005], [5.03, 2.897, -9.98], [2.514, 2.915, -8.474], [3.781, 0.724, -8.483], [1.259, 5.105, -8.468], [-1.265, 5.089, -8.475], [3.774, 5.092, -8.457], [6.298, 0.729, -8.452], [0.003, 2.908, -8.45], [1.244, 0.728, -8.469], [5.035, 2.902, -8.451], [-0.005, 5.819, -7.968], [2.514, 1.452, -7.972], [1.257, 3.649, -7.959], [2.515, 5.818, -7.945], [-2.517, 5.815, -7.962], [3.775, 3.633, -7.951], [-1.263, 3.638, -7.951], [5.035, 1.452, -7.952], [-0.002, 1.453, -7.949], [-0.005, 5.814, -6.418], [2.514, 1.459, -6.419], [1.261, 3.64, -6.41], [5.031, 1.45, -6.412], [-1.258, 3.642, -6.407], [3.766, 3.638, -6.411], [-0.002, 1.454, -6.41], [2.516, 5.814, -6.403], [-2.517, 5.819, -6.42], [1.254, 2.184, -5.908], [3.773, 2.181, -5.903], [0.001, 4.364, -5.901], [-2.524, 4.364, -5.904], [5.03, 0.001, -5.898], [3.778, 6.543, -5.902], [2.517, 0.008, -5.906], [-1.262, 2.182, -5.902], [2.513, 4.362, -5.894], [3.775, 6.537, -4.362], [1.259, 2.181, -4.364], [3.769, 2.183, -4.359], [-0.002, 4.365, -4.36], [5.035, 4.365, -4.361], [2.516, 4.363, -4.358], [5.032, -0.004, -4.356], [-1.259, 6.546, -4.364], [6.293, 2.186, -4.358], [5.029, 2.91, -3.85], [3.774, 5.084, -3.847], [6.291, 0.728, -3.852], [0.002, 2.912, -3.853], [-1.259, 5.093, -3.852], [1.257, 0.728, -3.851], [2.513, 2.912, -3.849], [1.258, 5.086, -3.852], [3.777, 0.729, -3.851], [5.036, 2.907, -2.313], [3.777, 5.088, -2.313], [6.294, 0.727, -2.313], [0.0, 2.907, -2.313], [-1.259, 5.088, -2.313], [1.259, 0.727, -2.313], [2.518, 2.907, -2.313], [1.259, 5.088, -2.313], [3.777, 0.727, -2.313], [-1.259, 3.634, -1.799], [-2.518, 5.814, -1.799], [0.0, 1.454, -1.799], [1.259, 3.634, -1.799], [0.0, 5.814, -1.799], [2.518, 1.454, -1.799], [3.777, 3.634, -1.799], [2.518, 5.814, -1.799], [5.036, 1.454, -1.799], [-1.259, 3.634, -0.257], [-2.518, 5.814, -0.257], [0.0, 1.454, -0.257], [1.259, 3.634, -0.257], [0.0, 5.814, -0.257], [2.518, 1.454, -0.257], [3.777, 3.634, -0.257], [2.518, 5.814, -0.257], [5.036, 1.454, -0.257], [0.0, 4.361, 0.257], [-1.259, 6.541, 0.257], [1.259, 2.18, 0.257], [2.518, 4.361, 0.257], [1.259, 6.541, 0.257], [3.777, 2.18, 0.257], [5.036, 4.361, 0.257], [0.0, 0.0, 0.257], [-1.259, 2.18, 0.257], [0.0, 4.361, 1.799], [-1.259, 6.541, 1.799], [1.259, 2.18, 1.799], [2.518, 4.361, 1.799], [1.259, 6.541, 1.799], [3.777, 2.18, 1.799], [5.036, 4.361, 1.799], [0.0, 0.0, 1.799], [-1.259, 2.18, 1.799], [1.259, 5.088, 2.313], [3.777, 0.727, 2.313], [2.518, 2.907, 2.313], [3.777, 5.088, 2.313], [6.294, 0.727, 2.313], [5.036, 2.907, 2.313], [-1.259, 5.088, 2.313], [1.259, 0.727, 2.313], [0.0, 2.907, 2.313], [1.255, 5.088, 3.848], [3.783, 0.732, 3.857], [2.519, 2.907, 3.854], [3.785, 5.092, 3.848], [6.293, 0.734, 3.85], [5.039, 2.909, 3.848], [-1.254, 5.086, 3.854], [1.26, 0.736, 3.85], [0.003, 2.916, 3.848], [2.518, 5.815, 4.356], [-2.511, 5.825, 4.36], [-1.257, 3.632, 4.368], [1.26, 3.636, 4.368], [-0.0, 1.461, 4.361], [5.041, 1.46, 4.373], [2.518, 1.453, 4.364], [3.779, 3.638, 4.357], [0.002, 5.818, 4.375], [2.517, 5.82, 5.902], [1.252, 3.627, 5.913], [0.001, 1.456, 5.906], [-2.512, 5.826, 5.908], [-1.253, 3.636, 5.916], [3.789, 3.629, 5.902], [5.043, 1.457, 5.92], [2.521, 1.457, 5.916], [0.007, 5.816, 5.926], [2.518, 4.357, 6.387], [-0.002, 0.001, 6.402], [-2.511, 4.369, 6.417], [5.043, 0.005, 6.42], [1.251, 2.175, 6.421], [-1.255, 2.187, 6.43], [2.526, 0.005, 6.425], [0.003, 4.362, 6.432], [3.791, 2.179, 6.431], [2.521, 4.352, 7.94], [7.535, 0.008, 7.957], [1.255, 2.179, 7.993], [5.042, 4.351, 7.987], [5.042, 0.014, 7.998], [0.0, 4.362, 8.01], [-1.27, 2.203, 8.019], [2.532, 0.011, 8.009], [3.8, 2.189, 8.013], [2.521, 2.887, 8.418], [3.755, 5.077, 8.426], [3.798, 0.732, 8.458], [-1.238, 5.092, 8.471], [1.234, 0.731, 8.482], [1.267, 5.085, 8.494], [6.316, 0.753, 8.492], [5.032, 2.93, 8.513], [0.001, 2.91, 8.513], [-2.575, 5.689, 10.018], [2.568, 4.051, 10.115], [5.198, 0.091, 10.227], [-0.115, 4.325, 10.326], [0.129, 1.649, 10.505], [2.965, 1.381, 10.964], [4.97, 3.33, 11.294], [3.303, 5.689, 12.236], [-1.438, 6.016, 12.758], [2.114, 3.023, 12.878], [5.075, 1.32, 12.891], [-0.608, 3.402, 13.416], [0.392, 0.818, 14.281], [1.197, 5.611, 14.169], [4.216, 3.898, 14.267], [3.136, 1.261, 14.974], [1.27, 3.441, 15.668], [-1.561, 5.109, 15.652], [5.965, 1.788, 15.676], [3.136, 5.627, 16.379], [4.153, 2.982, 17.137], [1.209, 1.249, 17.182], [0.337, 6.093, 17.153], [-0.594, 3.423, 17.922], [-2.512, 5.616, 18.583], [5.961, 0.729, 18.59], [2.149, 3.983, 18.554], [3.182, 1.34, 19.232]]}, "structure_relaxed_in_r2scan": {"lattice_angstrom": [[7.553, 0.0, 0.0], [-3.777, 6.541, 0.0], [-0.283, -2.504, 35.212]], "species": ["Ti", "Ti", "Ti", "Sb", "Ti", "Sb", "Ti", "Ti", "Ti", "Ti", "Ti", "C", "C", "C", "C", "C", "C", "C", "C", "C", "C", "C", "C", "C", "C", "C", "C", "C", "C", "C", "C", "C", "C", "C", "C", "C", "C", "C", "C", "C", "C", "C", "C", "C", "C", "C", "C", "C", "C", "C", "C", "C", "C", "C", "C", "C", "C", "C", "C", "C", "C", "C", "C", "C", "C", "C", "C", "C", "C", "C", "C", "C", "C", "C", "C", "C", "C", "C", "C", "C", "C", "C", "C", "C", "C", "C", "C", "C", "C", "C", "C", "C", "C", "C", "C", "C", "C", "C", "C", "C", "C", "C", "C", "C", "C", "C", "C", "C", "C", "C", "C", "C", "C", "C", "C", "C", "C", "C", "C", "C", "C", "C", "C", "C", "C", "C", "C", "C", "C", "C", "C", "C", "C", "C", "C", "C", "C", "C", "C", "C", "C", "C", "C", "C", "C", "C", "C", "C", "C", "C", "C", "C", "C", "C", "C", "C", "C", "C", "C", "C", "C", "C", "C", "C", "C", "C", "C", "C", "C", "C", "C", "C", "C", "C", "C", "C", "C", "C", "C", "C", "C", "C", "C", "C", "C", "C", "C", "C", "C", "C", "C", "C", "Ti", "Ti", "Ti", "Ti", "Ti", "Sb", "Ti", "Sb", "Ti", "Ti", "Ti", "Sb", "Ti", "Ti", "Ti", "Sb", "Ti", "Ti", "Ti", "Sb", "Ti", "Ti", "Ti", "Sb", "Ti", "Ti", "Ti", "Sb"], "cartesian_positions_angstrom": [[-2.302, 6.003, -15.306], [0.769, 4.026, -14.953], [4.2, 1.199, -15.112], [-0.566, 1.444, -14.446], [5.357, 3.808, -13.864], [-0.249, 5.846, -13.294], [2.625, 5.661, -12.517], [2.802, 3.052, -12.383], [1.304, 0.545, -12.274], [-0.122, 3.181, -12.18], [5.06, 1.595, -12.202], [4.855, 4.132, -12.037], [1.262, 2.183, -10.583], [5.069, 0.002, -10.564], [5.002, 4.334, -10.546], [3.767, 6.518, -10.544], [2.52, 4.377, -10.555], [-1.262, 6.529, -10.528], [3.778, 2.171, -10.519], [-1.247, 2.182, -10.498], [-0.003, 4.384, -10.502], [1.261, 5.092, -10.066], [3.77, 0.714, -10.077], [2.52, 2.912, -10.066], [1.259, 0.719, -10.056], [-1.268, 5.085, -10.061], [6.312, 0.722, -10.026], [0.004, 2.914, -10.016], [3.769, 5.081, -10.018], [5.032, 2.898, -9.994], [2.517, 2.914, -8.486], [3.779, 0.725, -8.489], [1.258, 5.099, -8.485], [-1.267, 5.087, -8.484], [3.772, 5.09, -8.474], [6.297, 0.727, -8.466], [0.005, 2.911, -8.465], [1.254, 0.728, -8.479], [5.034, 2.902, -8.46], [-0.004, 5.819, -7.979], [2.516, 1.456, -7.986], [1.262, 3.643, -7.974], [2.516, 5.817, -7.962], [-2.521, 5.813, -7.973], [3.775, 3.637, -7.965], [-1.262, 3.636, -7.964], [5.035, 1.449, -7.963], [0.0, 1.455, -7.968], [-0.006, 5.816, -6.427], [2.517, 1.458, -6.428], [1.262, 3.639, -6.424], [5.035, 1.454, -6.421], [-1.259, 3.64, -6.421], [3.771, 3.634, -6.423], [0.0, 1.457, -6.421], [2.516, 5.819, -6.42], [-2.518, 5.818, -6.426], [1.258, 2.184, -5.913], [3.776, 2.182, -5.911], [0.001, 4.364, -5.911], [-2.522, 4.364, -5.912], [5.031, 0.001, -5.91], [3.778, 6.544, -5.91], [2.514, 0.005, -5.914], [-1.259, 2.185, -5.91], [2.518, 4.367, -5.907], [3.774, 6.542, -4.368], [1.259, 2.183, -4.368], [3.776, 2.182, -4.368], [0.001, 4.364, -4.367], [5.036, 4.362, -4.369], [2.518, 4.362, -4.366], [5.034, 0.001, -4.368], [-1.26, 6.546, -4.369], [6.294, 2.183, -4.367], [5.035, 2.909, -3.855], [3.778, 5.089, -3.854], [6.293, 0.729, -3.854], [-0.0, 2.91, -3.855], [-1.259, 5.091, -3.856], [1.256, 0.729, -3.856], [2.517, 2.908, -3.854], [1.26, 5.09, -3.853], [3.776, 0.729, -3.854], [5.036, 2.907, -2.313], [3.777, 5.088, -2.313], [6.294, 0.727, -2.313], [0.0, 2.907, -2.313], [-1.259, 5.088, -2.313], [1.259, 0.727, -2.313], [2.518, 2.907, -2.313], [1.259, 5.088, -2.313], [3.777, 0.727, -2.313], [-1.259, 3.634, -1.799], [-2.518, 5.814, -1.799], [0.0, 1.454, -1.799], [1.259, 3.634, -1.799], [0.0, 5.814, -1.799], [2.518, 1.454, -1.799], [3.777, 3.634, -1.799], [2.518, 5.814, -1.799], [5.036, 1.454, -1.799], [-1.259, 3.634, -0.257], [-2.518, 5.814, -0.257], [0.0, 1.454, -0.257], [1.259, 3.634, -0.257], [0.0, 5.814, -0.257], [2.518, 1.454, -0.257], [3.777, 3.634, -0.257], [2.518, 5.814, -0.257], [5.036, 1.454, -0.257], [0.0, 4.361, 0.257], [-1.259, 6.541, 0.257], [1.259, 2.18, 0.257], [2.518, 4.361, 0.257], [1.259, 6.541, 0.257], [3.777, 2.18, 0.257], [5.036, 4.361, 0.257], [0.0, 0.0, 0.257], [-1.259, 2.18, 0.257], [0.0, 4.361, 1.799], [-1.259, 6.541, 1.799], [1.259, 2.18, 1.799], [2.518, 4.361, 1.799], [1.259, 6.541, 1.799], [3.777, 2.18, 1.799], [5.036, 4.361, 1.799], [0.0, 0.0, 1.799], [-1.259, 2.18, 1.799], [1.259, 5.088, 2.313], [3.777, 0.727, 2.313], [2.518, 2.907, 2.313], [3.777, 5.088, 2.313], [6.294, 0.727, 2.313], [5.036, 2.907, 2.313], [-1.259, 5.088, 2.313], [1.259, 0.727, 2.313], [0.0, 2.907, 2.313], [1.256, 5.091, 3.856], [3.78, 0.729, 3.858], [2.517, 2.904, 3.856], [3.776, 5.088, 3.855], [6.291, 0.727, 3.853], [5.035, 2.907, 3.857], [-1.261, 5.088, 3.857], [1.258, 0.73, 3.856], [-0.001, 2.904, 3.853], [2.515, 5.815, 4.365], [-2.518, 5.818, 4.366], [-1.257, 3.634, 4.366], [1.255, 3.634, 4.361], [-0.006, 1.454, 4.368], [5.038, 1.454, 4.374], [2.519, 1.452, 4.372], [3.776, 3.634, 4.366], [-0.002, 5.816, 4.372], [2.518, 5.813, 5.91], [1.254, 3.628, 5.906], [-0.003, 1.459, 5.913], [-2.516, 5.816, 5.91], [-1.257, 3.634, 5.916], [3.784, 3.63, 5.91], [5.04, 1.46, 5.924], [2.518, 1.454, 5.92], [0.003, 5.809, 5.927], [2.514, 4.353, 6.398], [-0.001, 0.004, 6.402], [-2.512, 4.364, 6.417], [5.041, 0.002, 6.42], [1.252, 2.177, 6.423], [-1.258, 2.191, 6.439], [2.518, 0.001, 6.423], [0.003, 4.353, 6.433], [3.783, 2.179, 6.423], [2.511, 4.353, 7.939], [7.534, 0.009, 7.954], [1.249, 2.176, 7.995], [5.034, 4.346, 7.982], [5.04, 0.012, 7.999], [0.004, 4.349, 8.014], [-1.269, 2.201, 8.032], [2.529, 0.002, 8.003], [3.786, 2.182, 7.998], [2.514, 2.871, 8.408], [3.754, 5.088, 8.419], [3.779, 0.737, 8.448], [-1.238, 5.082, 8.478], [1.236, 0.73, 8.47], [1.263, 5.084, 8.506], [6.318, 0.756, 8.494], [5.02, 2.925, 8.524], [0.005, 2.899, 8.54], [-2.558, 5.687, 10.006], [2.624, 4.072, 10.071], [5.168, 0.089, 10.224], [-0.085, 4.349, 10.451], [0.012, 1.658, 10.571], [2.928, 1.377, 10.913], [5.0, 3.319, 11.209], [3.306, 5.684, 12.247], [-1.439, 6.038, 12.754], [2.077, 3.013, 12.818], [5.016, 1.295, 12.851], [-0.652, 3.369, 13.402], [0.387, 0.781, 14.326], [1.155, 5.596, 14.201], [4.125, 3.85, 14.274], [3.134, 1.246, 14.988], [1.272, 3.413, 15.653], [-1.568, 5.13, 15.622], [5.932, 1.738, 15.663], [3.122, 5.601, 16.39], [4.13, 2.938, 17.158], [1.209, 1.216, 17.182], [0.312, 6.08, 17.154], [-0.615, 3.412, 17.862], [-2.486, 5.599, 18.602], [5.972, 0.758, 18.587], [2.116, 3.941, 18.522], [3.148, 1.293, 19.269]]}}, {"contact_face": "(111)", "contact_strains_percent": [2.7, 2.7], "area_angstrom2": 49.4, "formula": "C181Sb9Ti30", "electron_barrier_eV": 3.89, "hole_barrier_eV": 1.41, "interface_energy_J_per_m2": 2.61, "k_mesh": [4, 4, 1], "largest_force_eV_per_angstrom": 0.154, "relaxation_settled": true, "thickest_mixed_layer_angstrom": 0.0, "contact_atoms": 39, "contact_atoms_over_3.6_angstrom_from_the_semiconductors": 25, "structure_from_the_learned_potential": {"lattice_angstrom": [[7.553, 0.0, 0.0], [-3.777, 6.541, 0.0], [0.4, -0.38, 35.076]], "species": ["Ti", "Ti", "Ti", "Sb", "Ti", "Sb", "Ti", "Ti", "Ti", "Ti", "Ti", "C", "C", "C", "C", "C", "C", "C", "C", "C", "C", "C", "C", "C", "C", "C", "C", "C", "C", "C", "C", "C", "C", "C", "C", "C", "C", "C", "C", "C", "C", "C", "C", "C", "C", "C", "C", "C", "C", "C", "C", "C", "C", "C", "C", "C", "C", "C", "C", "C", "C", "C", "C", "C", "C", "C", "C", "C", "C", "C", "C", "C", "C", "C", "C", "C", "C", "C", "C", "C", "C", "C", "C", "C", "C", "C", "C", "C", "C", "C", "C", "C", "C", "C", "C", "C", "C", "C", "C", "C", "C", "C", "C", "C", "C", "C", "C", "C", "C", "C", "C", "C", "C", "C", "C", "C", "C", "C", "C", "C", "C", "C", "C", "C", "C", "C", "C", "C", "C", "C", "C", "C", "C", "C", "C", "C", "C", "C", "C", "C", "C", "C", "C", "C", "C", "C", "C", "C", "C", "C", "C", "C", "C", "C", "C", "C", "C", "C", "C", "C", "C", "C", "C", "C", "C", "C", "C", "C", "C", "C", "C", "C", "C", "C", "C", "C", "C", "C", "C", "C", "C", "C", "C", "C", "C", "C", "C", "C", "C", "C", "C", "C", "Ti", "Ti", "Ti", "Ti", "Ti", "Ti", "Sb", "Sb", "Ti", "Ti", "Ti", "Sb", "Ti", "Ti", "Ti", "Sb", "Ti", "Ti", "Ti", "Sb", "Ti", "Ti", "Ti", "Sb", "Ti", "Ti", "Ti", "Sb"], "cartesian_positions_angstrom": [[2.309, 2.286, -13.183], [2.284, 5.648, -13.118], [-2.133, 4.093, -13.024], [-0.417, 1.732, -12.298], [4.322, 1.274, -11.681], [3.386, 3.915, -11.234], [0.442, 4.901, -11.135], [-2.227, 5.935, -10.325], [2.434, 6.267, -10.161], [-1.339, 3.351, -10.138], [1.599, 2.086, -10.1], [3.616, 0.573, -10.015], [1.262, 5.106, -8.535], [3.752, 0.688, -8.516], [3.779, 5.142, -8.504], [-1.258, 5.052, -8.49], [0.018, 2.893, -8.469], [5.032, 2.904, -8.453], [1.264, 0.719, -8.448], [2.535, 2.91, -8.444], [6.289, 0.771, -8.425], [3.779, 3.654, -8.04], [1.272, 3.652, -8.017], [-2.512, 5.814, -7.994], [-0.001, 5.788, -7.987], [2.514, 5.831, -7.979], [5.022, 1.46, -7.985], [2.523, 1.446, -7.966], [-1.256, 3.624, -7.959], [0.002, 1.452, -7.956], [3.774, 3.647, -6.439], [0.002, 5.8, -6.426], [-2.503, 5.817, -6.416], [1.267, 3.641, -6.429], [2.51, 5.821, -6.416], [5.021, 1.457, -6.421], [2.518, 1.46, -6.412], [-1.254, 3.633, -6.407], [0.011, 1.453, -6.4], [3.781, 6.536, -5.908], [1.263, 2.19, -5.906], [6.297, 2.179, -5.909], [1.25, 6.545, -5.912], [3.773, 2.191, -5.915], [-2.523, 4.364, -5.916], [2.521, 4.366, -5.916], [0.01, 4.352, -5.91], [-1.248, 6.545, -5.909], [1.256, 2.18, -4.365], [-0.002, 0.002, -4.361], [6.294, 2.178, -4.368], [5.026, -0.004, -4.365], [3.774, 2.188, -4.367], [-0.0, 4.365, -4.368], [5.033, 4.354, -4.364], [2.518, 4.359, -4.368], [2.519, -0.003, -4.364], [5.038, 2.9, -3.85], [3.774, 5.09, -3.854], [6.286, 0.726, -3.853], [-0.0, 2.911, -3.854], [-1.261, 5.085, -3.85], [1.259, 0.727, -3.852], [2.511, 2.906, -3.852], [1.259, 5.084, -3.848], [3.774, 0.732, -3.851], [5.036, 2.907, -2.313], [3.777, 5.088, -2.313], [6.294, 0.727, -2.313], [0.0, 2.907, -2.313], [-1.259, 5.088, -2.313], [1.259, 0.727, -2.313], [2.518, 2.907, -2.313], [1.259, 5.088, -2.313], [3.777, 0.727, -2.313], [-1.259, 3.634, -1.799], [-2.518, 5.814, -1.799], [0.0, 1.454, -1.799], [1.259, 3.634, -1.799], [0.0, 5.814, -1.799], [2.518, 1.454, -1.799], [3.777, 3.634, -1.799], [2.518, 5.814, -1.799], [5.036, 1.454, -1.799], [-1.259, 3.634, -0.257], [-2.518, 5.814, -0.257], [0.0, 1.454, -0.257], [1.259, 3.634, -0.257], [0.0, 5.814, -0.257], [2.518, 1.454, -0.257], [3.777, 3.634, -0.257], [2.518, 5.814, -0.257], [5.036, 1.454, -0.257], [0.0, 4.361, 0.257], [-1.259, 6.541, 0.257], [1.259, 2.18, 0.257], [2.518, 4.361, 0.257], [1.259, 6.541, 0.257], [3.777, 2.18, 0.257], [5.036, 4.361, 0.257], [0.0, 0.0, 0.257], [-1.259, 2.18, 0.257], [0.0, 4.361, 1.799], [-1.259, 6.541, 1.799], [1.259, 2.18, 1.799], [2.518, 4.361, 1.799], [1.259, 6.541, 1.799], [3.777, 2.18, 1.799], [5.036, 4.361, 1.799], [0.0, 0.0, 1.799], [-1.259, 2.18, 1.799], [1.259, 5.088, 2.313], [3.777, 0.727, 2.313], [2.518, 2.907, 2.313], [3.777, 5.088, 2.313], [6.294, 0.727, 2.313], [5.036, 2.907, 2.313], [-1.259, 5.088, 2.313], [1.259, 0.727, 2.313], [0.0, 2.907, 2.313], [1.259, 5.083, 3.85], [3.774, 0.721, 3.852], [2.518, 2.9, 3.85], [3.778, 5.083, 3.85], [6.297, 0.723, 3.85], [5.037, 2.905, 3.851], [-1.256, 5.083, 3.85], [1.263, 0.724, 3.849], [-0.0, 2.904, 3.85], [0.004, 1.449, 4.363], [1.26, 3.628, 4.362], [5.037, 1.449, 4.356], [-2.517, 5.812, 4.357], [-1.258, 3.63, 4.367], [2.518, 1.45, 4.371], [2.52, 5.811, 4.362], [0.001, 5.81, 4.366], [3.776, 3.63, 4.359], [1.26, 3.63, 5.901], [5.037, 1.453, 5.897], [-2.521, 5.812, 5.897], [-0.001, 1.454, 5.906], [-1.258, 3.633, 5.907], [3.777, 3.638, 5.898], [2.52, 5.814, 5.902], [0.002, 5.815, 5.904], [2.52, 1.453, 5.911], [0.004, 4.36, 6.412], [3.783, 2.185, 6.41], [1.262, 6.542, 6.412], [2.517, 4.36, 6.414], [5.034, 4.361, 6.416], [1.26, 2.178, 6.419], [2.513, -0.004, 6.41], [-3.777, 6.541, 6.42], [-1.26, 2.181, 6.421], [0.008, 4.351, 7.95], [1.264, 6.543, 7.95], [3.778, 2.175, 7.952], [2.52, 4.355, 7.957], [-1.262, 6.537, 7.948], [5.04, 4.358, 7.957], [1.27, 2.175, 7.968], [-3.78, 6.53, 7.97], [-1.262, 2.185, 7.97], [-1.248, 5.083, 8.452], [1.261, 5.09, 8.454], [3.774, 0.718, 8.451], [0.012, 2.901, 8.473], [3.774, 5.072, 8.472], [6.293, 0.733, 8.473], [1.256, 0.714, 8.473], [5.028, 2.913, 8.473], [2.532, 2.901, 8.475], [-1.251, 5.074, 10.01], [1.265, 5.094, 10.012], [3.77, 0.726, 10.01], [0.014, 2.914, 10.041], [1.267, 0.707, 10.041], [6.282, 0.73, 10.042], [3.774, 5.086, 10.046], [5.04, 2.909, 10.048], [2.523, 2.901, 10.049], [0.001, 5.814, 10.434], [1.294, 3.657, 10.526], [4.998, 1.465, 10.528], [-2.507, 5.767, 10.527], [2.508, 5.829, 10.534], [-1.237, 3.63, 10.534], [2.512, 1.432, 10.535], [0.004, 1.449, 10.553], [3.78, 3.632, 10.578], [0.187, 3.037, 12.243], [6.097, 0.812, 12.245], [1.287, 0.498, 12.245], [2.664, 4.715, 12.505], [3.398, 2.115, 12.506], [-2.263, 4.058, 12.506], [0.006, 5.811, 12.775], [0.006, 1.452, 14.438], [1.027, 4.183, 14.809], [-1.913, 5.742, 14.811], [4.677, 0.968, 14.81], [3.784, 3.631, 15.188], [-1.062, 3.237, 16.193], [2.766, 6.169, 16.185], [2.089, 1.482, 16.193], [0.006, 5.805, 16.958], [1.898, 3.655, 17.575], [4.699, 1.982, 17.586], [-2.8, 5.242, 17.597], [-0.004, 1.441, 18.334], [2.81, 0.963, 19.098], [-0.969, 4.131, 19.142], [1.961, 5.781, 19.112], [3.804, 3.624, 19.856], [5.637, 1.441, 20.556], [-2.827, 6.313, 20.528], [0.939, 3.134, 20.563], [0.001, 5.831, 21.235]]}, "structure_relaxed_in_r2scan": {"lattice_angstrom": [[7.553, 0.0, 0.0], [-3.777, 6.541, 0.0], [0.446, -0.41, 35.233]], "species": ["Ti", "Ti", "Ti", "Sb", "Ti", "Sb", "Ti", "Ti", "Ti", "Ti", "Ti", "C", "C", "C", "C", "C", "C", "C", "C", "C", "C", "C", "C", "C", "C", "C", "C", "C", "C", "C", "C", "C", "C", "C", "C", "C", "C", "C", "C", "C", "C", "C", "C", "C", "C", "C", "C", "C", "C", "C", "C", "C", "C", "C", "C", "C", "C", "C", "C", "C", "C", "C", "C", "C", "C", "C", "C", "C", "C", "C", "C", "C", "C", "C", "C", "C", "C", "C", "C", "C", "C", "C", "C", "C", "C", "C", "C", "C", "C", "C", "C", "C", "C", "C", "C", "C", "C", "C", "C", "C", "C", "C", "C", "C", "C", "C", "C", "C", "C", "C", "C", "C", "C", "C", "C", "C", "C", "C", "C", "C", "C", "C", "C", "C", "C", "C", "C", "C", "C", "C", "C", "C", "C", "C", "C", "C", "C", "C", "C", "C", "C", "C", "C", "C", "C", "C", "C", "C", "C", "C", "C", "C", "C", "C", "C", "C", "C", "C", "C", "C", "C", "C", "C", "C", "C", "C", "C", "C", "C", "C", "C", "C", "C", "C", "C", "C", "C", "C", "C", "C", "C", "C", "C", "C", "C", "C", "C", "C", "C", "C", "C", "C", "Ti", "Ti", "Ti", "Ti", "Ti", "Ti", "Sb", "Sb", "Ti", "Ti", "Ti", "Sb", "Ti", "Ti", "Ti", "Sb", "Ti", "Ti", "Ti", "Sb", "Ti", "Ti", "Ti", "Sb", "Ti", "Ti", "Ti", "Sb"], "cartesian_positions_angstrom": [[2.319, 2.356, -13.271], [2.263, 5.65, -13.206], [-2.153, 4.077, -13.154], [-0.421, 1.769, -12.353], [4.305, 1.241, -11.778], [3.441, 3.935, -11.304], [0.349, 4.713, -11.6], [-2.213, 5.89, -10.333], [2.152, 6.164, -10.107], [-1.388, 3.275, -10.136], [1.657, 2.102, -10.138], [3.702, 0.583, -10.044], [1.255, 5.089, -8.474], [3.77, 0.686, -8.515], [3.777, 5.128, -8.486], [-1.257, 5.054, -8.492], [0.034, 2.893, -8.489], [5.023, 2.898, -8.452], [1.262, 0.727, -8.475], [2.536, 2.924, -8.455], [6.305, 0.76, -8.434], [3.78, 3.653, -8.04], [1.274, 3.646, -8.002], [-2.518, 5.813, -8.004], [-0.004, 5.787, -7.985], [2.526, 5.828, -7.962], [5.031, 1.455, -7.986], [2.528, 1.449, -7.982], [-1.256, 3.624, -7.97], [0.008, 1.452, -7.981], [3.775, 3.645, -6.435], [-0.005, 5.806, -6.425], [-2.511, 5.816, -6.419], [1.261, 3.634, -6.42], [2.513, 5.818, -6.406], [5.021, 1.447, -6.422], [2.519, 1.454, -6.42], [-1.255, 3.624, -6.414], [0.007, 1.452, -6.416], [3.779, 6.541, -5.913], [1.262, 2.18, -5.911], [6.291, 2.172, -5.917], [1.251, 6.539, -5.908], [3.773, 2.187, -5.919], [-2.519, 4.361, -5.924], [2.517, 4.362, -5.915], [0.001, 4.356, -5.914], [-1.258, 6.54, -5.915], [1.261, 2.182, -4.366], [0.001, -0.003, -4.366], [6.292, 2.18, -4.372], [5.034, 0.001, -4.364], [3.777, 2.183, -4.37], [-0.0, 4.357, -4.368], [5.038, 4.36, -4.371], [2.517, 4.362, -4.366], [2.517, -0.0, -4.366], [5.036, 2.908, -3.856], [3.778, 5.086, -3.856], [6.295, 0.728, -3.856], [-0.001, 2.905, -3.855], [-1.258, 5.087, -3.856], [1.258, 0.727, -3.855], [2.519, 2.908, -3.854], [1.256, 5.087, -3.855], [3.775, 0.728, -3.856], [5.036, 2.907, -2.313], [3.777, 5.088, -2.313], [6.294, 0.727, -2.313], [0.0, 2.907, -2.313], [-1.259, 5.088, -2.313], [1.259, 0.727, -2.313], [2.518, 2.907, -2.313], [1.259, 5.088, -2.313], [3.777, 0.727, -2.313], [-1.259, 3.634, -1.799], [-2.518, 5.814, -1.799], [0.0, 1.454, -1.799], [1.259, 3.634, -1.799], [0.0, 5.814, -1.799], [2.518, 1.454, -1.799], [3.777, 3.634, -1.799], [2.518, 5.814, -1.799], [5.036, 1.454, -1.799], [-1.259, 3.634, -0.257], [-2.518, 5.814, -0.257], [0.0, 1.454, -0.257], [1.259, 3.634, -0.257], [0.0, 5.814, -0.257], [2.518, 1.454, -0.257], [3.777, 3.634, -0.257], [2.518, 5.814, -0.257], [5.036, 1.454, -0.257], [0.0, 4.361, 0.257], [-1.259, 6.541, 0.257], [1.259, 2.18, 0.257], [2.518, 4.361, 0.257], [1.259, 6.541, 0.257], [3.777, 2.18, 0.257], [5.036, 4.361, 0.257], [0.0, 0.0, 0.257], [-1.259, 2.18, 0.257], [0.0, 4.361, 1.799], [-1.259, 6.541, 1.799], [1.259, 2.18, 1.799], [2.518, 4.361, 1.799], [1.259, 6.541, 1.799], [3.777, 2.18, 1.799], [5.036, 4.361, 1.799], [0.0, 0.0, 1.799], [-1.259, 2.18, 1.799], [1.259, 5.088, 2.313], [3.777, 0.727, 2.313], [2.518, 2.907, 2.313], [3.777, 5.088, 2.313], [6.294, 0.727, 2.313], [5.036, 2.907, 2.313], [-1.259, 5.088, 2.313], [1.259, 0.727, 2.313], [0.0, 2.907, 2.313], [1.258, 5.086, 3.855], [3.777, 0.726, 3.856], [2.518, 2.907, 3.854], [3.777, 5.086, 3.854], [6.295, 0.727, 3.855], [5.035, 2.908, 3.854], [-1.259, 5.087, 3.855], [1.259, 0.726, 3.855], [0.002, 2.907, 3.855], [0.0, 1.454, 4.369], [1.26, 3.632, 4.37], [5.036, 1.455, 4.367], [-2.519, 5.814, 4.368], [-1.258, 3.633, 4.366], [2.517, 1.454, 4.368], [2.518, 5.814, 4.366], [-0.0, 5.814, 4.369], [3.776, 3.634, 4.369], [1.261, 3.633, 5.912], [5.038, 1.456, 5.91], [-2.52, 5.815, 5.911], [0.0, 1.452, 5.915], [-1.261, 3.634, 5.909], [3.778, 3.633, 5.909], [2.517, 5.815, 5.909], [0.001, 5.814, 5.912], [2.517, 1.454, 5.911], [-0.0, 4.357, 6.42], [3.777, 2.18, 6.422], [1.261, 6.545, 6.421], [2.52, 4.361, 6.422], [5.034, 4.362, 6.423], [1.258, 2.179, 6.427], [2.515, 0.0, 6.421], [-3.78, 6.54, 6.428], [-1.256, 2.182, 6.427], [0.004, 4.364, 7.963], [1.255, 6.543, 7.964], [3.778, 2.185, 7.965], [2.522, 4.358, 7.965], [-1.258, 6.536, 7.964], [5.032, 4.359, 7.966], [1.261, 2.177, 7.981], [-3.781, 6.54, 7.982], [-1.258, 2.184, 7.98], [-1.258, 5.081, 8.464], [1.264, 5.091, 8.463], [3.772, 0.73, 8.463], [0.007, 2.911, 8.482], [3.774, 5.083, 8.483], [6.287, 0.732, 8.482], [1.258, 0.718, 8.481], [5.034, 2.913, 8.484], [2.523, 2.906, 8.481], [-1.253, 5.077, 10.022], [1.264, 5.098, 10.02], [3.765, 0.727, 10.021], [0.01, 2.916, 10.054], [1.261, 0.715, 10.051], [6.283, 0.731, 10.054], [3.776, 5.085, 10.053], [5.034, 2.909, 10.053], [2.521, 2.907, 10.049], [-0.001, 5.815, 10.439], [1.296, 3.665, 10.528], [4.992, 1.47, 10.531], [-2.51, 5.769, 10.53], [2.515, 5.817, 10.543], [-1.256, 3.636, 10.546], [2.516, 1.45, 10.542], [0.001, 1.454, 10.571], [3.775, 3.633, 10.586], [0.193, 3.058, 12.267], [6.078, 0.806, 12.265], [1.293, 0.488, 12.264], [2.604, 4.691, 12.531], [3.423, 2.087, 12.548], [-2.264, 4.062, 12.568], [-0.005, 5.81, 12.751], [0.0, 1.457, 14.496], [0.98, 4.244, 14.836], [-1.863, 5.748, 14.83], [4.642, 0.908, 14.831], [3.768, 3.629, 15.23], [-1.045, 3.27, 16.263], [2.726, 6.188, 16.264], [2.08, 1.448, 16.288], [-0.002, 5.821, 17.039], [1.896, 3.71, 17.604], [4.687, 1.965, 17.609], [-2.783, 5.254, 17.617], [-0.006, 1.473, 18.38], [2.804, 0.958, 19.171], [-0.975, 4.184, 19.187], [1.938, 5.792, 19.188], [3.812, 3.636, 19.879], [5.644, 1.443, 20.603], [-2.836, 6.327, 20.561], [0.957, 3.185, 20.658], [-0.014, 5.837, 21.291]]}}], "notes_on_the_results": {"notes": ["the search could add or remove atoms at the chemical potentials given, as if from a reservoir, and the interface energy includes what that gained; had the two crystals been their only source, with pure elements left over, the same cells would give 2.75 J/m², or less if those elements reacted in turn"]}, "run_times": ["structure search with the learned potential PET-MAD, 2 runs (220 atoms): 1,321 to 1,567 s each on 16 vCPUs (AMD EPYC).", "r²SCAN relaxation in our DFT code, 2 runs (220 atoms): 287 to 361 s each on 16 vCPUs (AMD EPYC).", "r²SCAN single point in our DFT code (220 atoms): 1,626 s on 16 vCPUs (Intel Xeon).", "r²SCAN single point in our DFT code (220 atoms): 130 s on 16 vCPUs (AMD EPYC)."]}